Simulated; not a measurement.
{"formula": "Fe3Rh2Ir3", "space_group": "Pmmm", "property": "electric field gradients and quadrupole couplings", "method": {"name": "r²SCAN", "program": "dft", "known_error": "These runs use the DFT code's usual PAW data, as the ground state did."}, "notes": ["The gradients are for atoms at rest. Vzz is the tensor's principal value of largest size. A coupling is the size of eQVzz/h, for the isotope's tabulated quadrupole moment Q (Stone, IAEA, INDC(NDS)-0833, 2021). A site's number counts its element's sites in the structure's order.", "Spin–orbit coupling is left out, which can move the gradients at and beside Ir. In our tests it moved some heavy elements' by next to nothing, and Bi's in Bi₂Se₃ by over half.", "The gradients are those of the magnetic state, whose order, uneven filling of the orbitals or slight distortion can give a site a gradient or an asymmetry that the structure's symmetry forbids. Where it makes a site's atoms differ, the largest is given. An NQR line leaves out the hyperfine field of that order, which would split it.", "The remaining notes are on the crystal's structure and ground state.", "r²SCAN puts the magnetic metals Cr, Fe and Co too low in energy beside many of their compounds, so one that has been made can seem unstable, most of all where that element is among its competing phases.", "r²SCAN can give a metal moments that are too large, or that the real one lacks, and can choose the wrong order."], "caution": "Some of these results are doubtful; see the notes after them.", "structure": {"cell": {"a": 3.847, "b": 3.849, "c": 7.244}, "sites": [["Fe", "1a", 0, 0, 0], ["Fe", "1c", 0, 0, 0.5], ["Fe", "1f", 0.5, 0.5, 0], ["Rh", "2r", 0, 0.5, 0.2425], ["Ir", "1h", 0.5, 0.5, 0.5], ["Ir", "2s", 0.5, 0, 0.2418]], "relaxed_in": "r²SCAN", "starting_structure": "a calculated one from the Alexandria database"}, "values": {"sites": {"Fe1": {"Vzz_1e21_V_per_m2": 0.86, "asymmetry": 0.04}, "Fe2": {"Vzz_1e21_V_per_m2": -1.24, "asymmetry": 0.43}, "Fe3": {"Vzz_1e21_V_per_m2": -2.41, "asymmetry": 0.76}, "Rh": {"Vzz_1e21_V_per_m2": 2.08, "asymmetry": 0.75}, "Ir1": {"Vzz_1e21_V_per_m2": -7.82, "asymmetry": 0.59, "Vzz_axis": "along c", "isotope": "191Ir", "quadrupole_coupling_size_MHz": 154, "highest_NQR_line_MHz": 81.5}, "Ir2": {"Vzz_1e21_V_per_m2": -5.29, "asymmetry": 0.96, "Vzz_axis": "along b", "isotope": "191Ir", "quadrupole_coupling_size_MHz": 104, "highest_NQR_line_MHz": 59.7}}}, "ground_state": {"method": "r²SCAN", "program": "dft", "energy_above_hull_meV_per_atom": 64, "magnetic_order": "ferrimagnetic"}, "notes_on_the_results": {"notes": ["By Löwdin's projections in the DFT code, Ir1's d orbitals hold 7.93 electrons, and dxy + dx²−y² − (dxz + dyz)/2 − dz² is +0.07, with z along the axis of Vzz; Ir2's d orbitals hold 8.03 electrons, and dxy + dx²−y² − (dxz + dyz)/2 − dz² is +0.06, with z along the axis of Vzz. These counts move charge from anions to cations, so they compare only between sites with like neighbours, and to about 0.03 electron. A positive imbalance makes Vzz more positive, but uneven p orbitals, which aren't counted, often outweigh it.", "The gradient at Ir1 and Ir2 is less sure than the known error says.", "At Fe1, Fe2, Fe3 and Rh, a coarser mesh of k-points may change the gradient by up to a quarter, or by 0.04 × 10²¹ V/m² where it is small.", "Where the asymmetry is near 1, Vzz's sign and axis say little."]}, "run_times": {"this_property": ["r²SCAN single point with electric field gradients (8 atoms, 3,600 k-points, spin-polarised): 63 s on 16 vCPUs (Intel Xeon).", "r²SCAN single point with electric field gradients on a coarser k-mesh as a check (8 atoms, 1,728 k-points, spin-polarised): 1.7 min on 16 vCPUs (Intel Xeon).", "r²SCAN single point (8 atoms, 800 k-points, spin-polarised): 40 s on 16 vCPUs (AMD EPYC).", "Together these used 54 vCPU-minutes."]}}